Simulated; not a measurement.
{"formula": "Na3CeF8", "space_group": "Pm-3m", "property": "electric field gradients and quadrupole couplings", "method": {"name": "r²SCAN", "program": "dft", "known_error": "In our tests on 74 crystals, none a known magnet or with a U, 83 quadrupole couplings lay typically 10% from the measured ones, but small ones can be far off, and in four salts with nearly degenerate d orbitals Fe's Mössbauer splittings were mostly 1.6 to 3 times too large."}, "notes": ["The gradients are for atoms at rest. Vzz is the tensor's principal value of largest size. A coupling is the size of eQVzz/h, for the isotope's tabulated quadrupole moment Q (Stone, IAEA, INDC(NDS)-0833, 2021).", "Spin–orbit coupling is left out, which can move the gradients at and beside Ce. In our tests it moved some heavy elements' by next to nothing, and Bi's in Bi₂Se₃ by over half.", "The gradients are those of the magnetic state, whose order, uneven filling of the orbitals or slight distortion can give a site a gradient or an asymmetry that the structure's symmetry forbids. Where it makes a site's atoms differ, the largest is given. An NQR line leaves out the hyperfine field of that order, which would split it.", "The remaining notes are on the crystal's structure and ground state.", "r²SCAN leaves the 4f electron of trivalent Ce at the Fermi level, which can make an insulator a metal. A partly filled 4f shell has several states in r²SCAN, and a calculation can end in one that is up to 0.1 eV per atom above the lowest.", "Without a U, r²SCAN can turn an insulating oxide or halide with moments into a metal.", "r²SCAN can give a metal moments that are too large, or that the real one lacks, and can choose the wrong order."], "caution": "Some of these results are doubtful; see the notes after them.", "values": {"sites": {"Na": {"Vzz_1e21_V_per_m2": 0.1, "asymmetry": 0.0, "Vzz_axis": "along ⟨100⟩", "isotope": "23Na", "quadrupole_coupling_size_MHz": 0.256, "highest_NQR_line_MHz": 0.128}, "Ce": {"Vzz_1e21_V_per_m2": 0.0}, "F": {"Vzz_1e21_V_per_m2": 0.15, "asymmetry": 0.0}}}, "structure": {"cell": {"a": 5.439}, "sites": [["Na", "3c", 0, 0.5, 0.5], ["Ce", "1a", 0, 0, 0], ["F", "8g", 0.2399, 0.2399, 0.2399]], "relaxed_in": "r²SCAN", "starting_structure": "a calculated one from the Alexandria database"}, "ground_state": {"method": "r²SCAN", "program": "dft", "energy_above_hull_meV_per_atom": 50, "magnetic_order": "ferromagnetic", "kind_of_order_is_decided_in_this_method": false}, "notes_on_the_results": {"notes": ["Among the atoms of Na, Vzz lies along 3 different directions.", "At F, a coarser mesh of k-points may change the gradient by up to a quarter, or by 0.04 × 10²¹ V/m² where it is small.", "The remaining notes are on the crystal's structure and ground state.", "The magnetic order is undecided, since a rougher run with opposed spins, which are slight within the atomic spheres, ended near or below parallel spins and wasn't followed up.", "The ground state's Fermi level lies about 0.2 eV below a gap of about 2.9 eV, with 1 hole between them for every 12 atoms."]}, "run_times": {"this_property": ["r²SCAN single point with electric field gradients (12 atoms, 1,372 k-points, spin-polarised): 15 s on 16 vCPUs (Intel Xeon).", "r²SCAN single point with electric field gradients (12 atoms, 9×9×9 k-mesh, spin-polarised): 46 s on 4 vCPUs (Intel Xeon).", "Together these used 7.1 vCPU-minutes."]}}